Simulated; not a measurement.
{"formula": "Pt5Sn2", "space_group": "P4/mmm", "property": "Bader charges", "method": {"name": "r²SCAN, with Bader's analysis of the density", "program": "our DFT code", "known_error": "In our tests on over 100 crystals, our DFT code's and VASP's mean charges of an element differed by 0.01 e in the median, and by about 0.3 e at most, in perchlorates, where our DFT code's match a calculation with all the electrons."}, "notes": ["Sites are numbered by element in the order of the structure's list, and are given only where an element's atoms differ by 0.05 e or more.", "A Bader charge is not an oxidation state: in a salt it's usually smaller, and in an alloy it also counts how the atoms share the space.", "Our own script averages the atoms' charges, and gives any maximum of the density on a bond between two like atoms of a non-metal or metalloid to those atoms.", "Electrons between the atoms, as in an electride, count as an atom's unless the density has a maximum there.", "The values leave out spin–orbit coupling."], "values": {"mean_charges_e": {"Pt": -0.47, "Sn": 1.17}, "charges_of_unlike_sites_e": {"Sn1": 1.06, "Sn2": 1.28}, "mean_basin_volumes_Å3": {"Pt": 18.8, "Sn": 14.4}}, "structure": {"cell": {"a": 4.023, "c": 7.595}, "sites": [["Pt", "1a", 0, 0, 0], ["Pt", "4i", 0, 0.5, 0.2622], ["Sn", "1b", 0, 0, 0.5], ["Sn", "1c", 0.5, 0.5, 0]], "relaxed_in": "r²SCAN", "starting_structure": "a calculated one from the Open Quantum Materials Database"}, "ground_state": {"method": "r²SCAN", "program": "our DFT code", "energy_above_hull_meV_per_atom": 34, "magnetic_order": "none"}, "run_times": {"this_property": ["Our DFT code, r²SCAN single point with Bader charges (7 atoms, 720 k-points): 18 s on 4 vCPUs (AMD EPYC)."]}}